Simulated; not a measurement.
{"fragment": "Ir(cyclo[CCHCHCHCH])(C2H4)2", "formula": "IrC9H12", "face": "Ir(100)", "about": "Part of a network of reactions for the thermal atomic layer deposition of Ir on itself. The slab was cut from the crystal at rev-vdW-DF2's lattice (a = 3.859 Å), and is 7.7 Å thick, with its lowest 60% of atoms held. In rev-vdW-DF2 its surface energy is 22% above that of the lowest face that was tried, (111). In rev-vdW-DF2's tests of this slab with Cl, CO and an adatom, a finer k-mesh than the energies' moved an energy of adsorption by up to 0.009 eV (0.5%), a wider cell (where the site was the same) by 0.02 eV (0.9%), and more held layers by 0.06 eV (3.3%), where the percentages are of those energies' mean size. This face is as it was cut. A real clean Ir(100) takes on a denser, nearly hexagonal top layer, which many adsorbates undo, and which wasn't calculated.", "method": "Plane-wave PAW DFT. rev-vdW-DF2 made the structures and vibrations, from starts that learned potentials proposed, and r²SCAN+rVV10, optB88-vdW and RPBE are single points on those structures. optB88-vdW is close kin to rev-vdW-DF2, so their agreement shows little, and RPBE has no dispersion, so it binds large fragments too weakly. A star marks what is adsorbed. Each fragment is alone in its cell on a clean face, where a film that grows is crowded and rough. Energies are electronic, with no zero-point energy unless they say so. The slab is Ir125, with its lowest 75 atoms held, in a cell of 1.86 nm² by 25 Å, with a dipole correction. Its k-mesh is 2×2 shifted for structures and 3×3 shifted for energies, which are extrapolated from a Gaussian smearing of 0.2 eV. Each energy had a search for lower electronic states. rev-vdW-DF2's also tested for a magnet, and the other methods have spin only where it found one. Free molecules and solids were relaxed in rev-vdW-DF2 too, in cells and meshes of their own, and each method has one cutoff for them and the slab. Atoms count as bonded within 1.22 times the sum of their covalent radii plus 0.1 Å, and hollows of different stacking aren't told apart. Wavenumbers are with the slab held still, so by the reduced mass the stretch of a bond to one of its atoms is too low, by up to about half where that atom is much the lighter.", "search": "The learned potential PET-MAD relaxed 112 starts, which were made by docking it at random sites. It then tried 96 changes to the lowest. Another learned potential relaxed 144 more starts. DFT relaxed 4 of the proposed structures.", "known_errors": ["Against 9 binding energies of H, O and small molecules on Ru, Rh and Ir, derived from measurements, the mean absolute error was 0.33 eV (29% of the mean size) in rev-vdW-DF2, 0.49 (43%) in r²SCAN+rVV10, 0.33 (29%) in optB88-vdW and 0.29 (25%) in RPBE. In rev-vdW-DF2, all of them were too strong. RPBE's error is mostly that of NH₃ and two alkanes, which it binds too weakly or not at all. In rev-vdW-DF2, 7 differences between them of over 0.2 eV (0.61 on average) were 25% off, and 100% had the right sign. So rev-vdW-DF2 missed our pass mark (0.2 eV and 25%, with differences under 50% off and 85% right in sign). Trends between faces are barely tested. No measured case had a halogen, a precursor or a large ligand, or was on Mo or a compound.", "In all 26 whole reactions that were checked against tabulated enthalpies (of metal halides, carbonyls and RuO₄), all four methods put the way from the gaseous precursor to the film too far uphill, by a mean 1.6 to 1.9 eV a molecule (47% to 57% of the mean size). Their spread doesn't show this error, and how it's shared among the steps is unknown.", "A random 75 early fragments were searched again, about three times as hard and from another seed. In rev-vdW-DF2 that found a state over 0.1 eV lower (3% of a mean formation energy) in 6 of them, by at most 0.8 eV. The larger ones among them had had about 50 to 65 starts on PET-MAD, where later ones have 112."], "first_starts_that_became_something_else_on_PET-MAD": {"Ir(cyclo[CCCHCHCH])(C2H4)2* + H*": 12, "Ir(cyclo[CCHCHCHCH])(CH2CH)(C2H4)* + H*": 8, "Ir(cyclo[CCHCCHCH])(C2H4)2* + H*": 2, "Ir(cyclo[CCHCHCHCH])(C2H4)* + C2H4*": 2, "others": 11}, "formation_energy_eV": {"reaction": "Ir(solid) + 9 CH4(g) → Ir(cyclo[CCHCHCHCH])(C2H4)2* + 12 H2(g)", "rev-vdW-DF2": 6.35, "r²SCAN+rVV10": 6.91, "optB88-vdW": 6.49, "RPBE": 9.73, "range": "3.38 eV, 46% of their mean size (0.56 eV without RPBE)", "signs": "agree"}, "in_rev-vdW-DF2": {"bonded": "Ir to 4 Ir; C to 1 Ir (×6)", "bonds_to_the_slab_Å": {"Ir1–Ir(s)": [2.61, 2.67, 2.76, 2.92], "C11–Ir(s)": [2.13], "C14–Ir(s)": [2.05], "C15–Ir(s)": [2.18], "C17–Ir(s)": [2.22], "C19–Ir(s)": [2.33], "C21–Ir(s)": [2.22]}, "own_bonds_Å": {"Ir1–C2": 2.17, "Ir1–C5": 2.15, "C2–C5": 1.42, "Ir1–C8": 2.14, "C8–C11": 1.49, "C11–H12": 1.16, "Ir1–C14": 2.14, "C14–C15": 1.52, "C15–C17": 1.5, "C17–C19": 1.47, "C14–C21": 1.49, "C19–C21": 1.44}, "bader_charge_e": -0.16, "bader_charges_e": {"Ir1": 0.35, "C2": -0.09, "C5": -0.1, "C8": -0.1, "C11": -0.14, "C14": -0.22, "C15": -0.1, "C17": -0.1, "C19": -0.09, "C21": -0.09}, "work_function_eV": {"clean": 5.81, "with_it": 4.84}, "d_band_centre_of_the_bonded_atoms_when_clean_eV": -2.03, "largest_move_of_a_slab_atom_Å": 0.13, "wavenumbers_cm-1": "61 71 96 103 120 120 144 160 197 209 240 266 301 385 393 432 445 489 493 581 583 627 708 725 738 751 784 791 794 837 880 890 911 924 945 957 973 977 1008 1029 1030 1068 1102 1155 1165 1181 1189 1228 1287 1306 1317 1381 1417 1474 2300 2914 2974 2992 3001 3014 3018 3050 3083 3088 3109 3112", "poses_and_their_eV_above_it_on_the_structures_mesh": [["Ir to 4 Ir; C to 1 Ir (×6)", 0.0], ["Ir to 4 Ir; C to 1 Ir (×6); H to 1 Ir", 0.02], ["Ir to 4 Ir; C to 2 Ir; H to 1 Ir; C to 1 Ir (×5)", 0.12], ["Ir to 4 Ir; C to 2 Ir; C to 1 Ir (×4)", 0.17]], "structure_Å": "Ir1 0.00 0.00 1.94; C2 -1.65 0.16 3.33; H3 -1.92 -0.81 3.75; H4 -2.48 0.71 2.88; C5 -0.52 0.87 3.84; H6 0.08 0.45 4.64; H7 -0.50 1.96 3.78; C8 0.19 -1.94 2.80; H9 0.44 -1.75 3.86; H10 -0.76 -2.49 2.73; C11 1.29 -2.59 2.02; H12 1.13 -3.73 1.97; H13 2.29 -2.45 2.44; C14 1.62 1.39 1.92; C15 1.66 2.91 1.98; H16 0.93 3.42 2.63; C17 3.10 3.31 2.07; H18 3.36 4.19 2.68; C19 3.89 2.08 2.19; H20 4.90 2.07 2.61; C21 3.03 0.94 2.12; H22 3.28 -0.04 2.54; Ir(s) -1.53 1.09 0.03; Ir(s) -1.51 -1.63 0.04; Ir(s) 1.25 1.11 -0.08; Ir(s) 1.23 -1.67 0.11; Ir(s) 1.22 3.78 0.03; Ir(s) 3.94 3.82 0.08; Ir(s) 3.99 1.03 0.12"}, "notes_on_the_results": {"doubts": ["It has a ring that lies on the slab, and holds its Ir by only one carbon, so it's well on the way to splitting."]}, "run_times": ["a search for a fragment's poses with the learned potential PET-MAD (147 atoms): 2,125 s on 16 vCPUs (AMD EPYC).", "relaxations with a learned potential, and not DFT (147 atoms): 24 s on one shared H100.", "rev-vdW-DF2 relaxation of a slab, 5 runs (125 to 147 atoms): 186 to 1,421 s each on 16 vCPUs (AMD EPYC, Intel Xeon).", "a run of the DFT code that needed more memory, 2 runs (125 to 147 atoms): 397 to 450 s each on 16 vCPUs (Intel Xeon).", "rev-vdW-DF2 single point on a slab, with a search for lower electronic states, 2 runs (125 to 147 atoms): 814 to 863 s each on 32 vCPUs (AMD EPYC, Intel Xeon).", "r²SCAN+rVV10 single point on a slab, with a search for lower electronic states, 2 runs (125 to 147 atoms): 405 to 1,367 s each on 16 vCPUs (AMD EPYC, Intel Xeon).", "optB88-vdW single point on a slab, with a search for lower electronic states, 2 runs (125 to 147 atoms): 155 to 169 s each on 16 vCPUs (AMD EPYC).", "RPBE single point on a slab, with a search for lower electronic states, 2 runs (125 to 147 atoms): 231 to 305 s each on 16 vCPUs (Intel Xeon).", "rev-vdW-DF2 single point on a slab, with a search for lower electronic states (125 atoms): 291 s on 16 vCPUs (Intel Xeon).", "rev-vdW-DF2 force constants of an adsorbate by finite differences in the DFT code, 4 runs (147 atoms): 1,263 to 2,418 s each on 16 vCPUs (AMD EPYC, Intel Xeon)."]}